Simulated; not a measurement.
{"formula": "MoPd6Pt2", "space_group": "C2/m", "property": "relaxed structure and formation energy", "method": {"name": "r²SCAN", "program": "dft", "known_error": "On alloys and other crystals with few anions or none in our tests, it missed measured formation enthalpies by 0.05 eV per atom and volumes by 1.5% on average. Its competing phases and elements may have used any of our builds. Put on one zero, their energies agreed within 0.13 meV per atom in nine of ten, but about one magnetic run in fifty ended in another state."}, "notes": ["A learned potential took the relaxation's first steps, and DFT finished it. No distortion of lower symmetry was looked for, except any that an order of spins or orbitals brings, so the crystal may be unstable against one.", "The values with spin–orbit coupling rest on a further run, with no atom moved. All the others leave it out.", "The hull is built from a list of measured and predicted phases of these elements, in the same method. Most of those were relaxed by a learned potential and then loosely by DFT, which in a few left the potential's cell as it was.", "In our tests the cohesive energies of 22 transition metals missed by 0.4 eV per atom on average, and a compound carries its elements' errors in proportion.", "The states at the Fermi level are averaged over about 0.1 eV.", "A label such as Pd1 counts that element's sites, in the structure's order.", "The formation energy is relative to bcc Mo, fcc Pd (ferromagnetic in r²SCAN, unlike the real metal; the moments lower that metal by about 10 meV per Pd atom) and fcc Pt.", "Our list of phases has no other structure of this formula, so none was compared."], "values": {"formation_energy_eV_per_atom": -0.141, "energy_above_hull_meV_per_atom": 0, "cohesive_energy_eV_per_atom": 4.76, "band_gap_eV": 0.0, "states_at_fermi_level_per_eV_per_atom": 0.77, "unenhanced_sommerfeld_coefficient_mJ_per_K2_per_mol_of_atoms": 1.82, "density_g_per_cm3": 13.88, "volume_Å3_per_atom": 14.95, "magnetic_order": "none", "formation_energy_with_spin_orbit_eV_per_atom": -0.138, "band_gap_with_spin_orbit_eV": 0.0, "states_at_fermi_level_with_spin_orbit_per_eV_per_atom": 0.77, "dimensions_of_bonding": 3, "is_polar": false, "nearest_neighbours_Å": {"Pd–Pt": 2.69, "Mo–Pd": 2.72, "Pd–Pd": 2.74}, "neighbours": {"Mo": "8 Pd (4 at 2.72, 2 at 2.74 and 2 at 2.75 Å) and 4 Pt at 2.73 Å [cuboctahedron]", "Pd1": "1 Mo at 2.74 Å, 4 Pt (2 at 2.74 and 2 at 2.83 Å) and 7 Pd (2 at 2.75, 3 at 2.78 and 2 at 2.81 Å) [cuboctahedron]", "Pd2": "8 Pd at 2.74 to 2.81 Å, 1 Mo at 2.75 Å and 3 Pt (2 at 2.76 and 1 at 2.85 Å) [cuboctahedron]", "Pd3": "2 Pt at 2.69 and 2.71 Å, 2 Mo at 2.72 Å and 8 Pd at 2.74 to 2.83 Å [cuboctahedron]", "Pt": "9 Pd at 2.69 to 2.85 Å, 2 Mo at 2.73 Å and 1 Pt at 2.83 Å [cuboctahedron]"}, "shortest_distances_of_other_pairs_Å": {"Mo–Mo": 3.89}, "lowest_mixture_of_other_formulas": [{"formula": "MoPd3Pt3", "space_group": "P6_3/m", "share_of_atoms": 0.518, "formation_energy_eV_per_atom": -0.201, "structure_is_from": "OQMD"}, {"formula": "MoPd8", "space_group": "I4/mmm", "share_of_atoms": 0.333, "formation_energy_eV_per_atom": -0.092, "structure_is_from": "Alexandria"}, {"formula": "Pd", "share_of_atoms": 0.148}], "energy_above_that_mixture_meV_per_atom": -6}, "structure": {"cell": {"a": 11.74, "b": 3.889, "c": 6.204, "beta": 108.23}, "sites": [["Mo", "2a", 0, 0, 0], ["Pd", "4i", 0.1111, 0, 0.6724], ["Pd", "4i", 0.2205, 0, 0.3297], ["Pd", "4i", 0.3369, 0, 0.9968], ["Pt", "4i", 0.4473, 0, 0.676]], "relaxed_in": "r²SCAN", "before_relaxation": {"source": "a guess, made by putting other elements into another crystal's structure, and relaxing or resizing it with learned potentials", "space_group": "C2/m", "cell": {"a": 11.77, "b": 3.898, "c": 6.2, "beta": 108.23}, "sites": [["Mo", "2a", 0, 0, 0], ["Pd", "4i", 0.111, 0, 0.6757], ["Pd", "4i", 0.2198, 0, 0.3312], ["Pd", "4i", 0.337, 0, 0.9949], ["Pt", "4i", 0.4473, 0, 0.6725]]}}, "notes_on_the_results": {"notes": ["The relaxed crystal is itself among the listed phases, one built by analogy with a form of WPd₆Pt₂.", "No lower state came from starting with parallel spins."]}, "run_times": {"relaxation_and_ground_state": ["The learned potential PET-MAD, first guess at the structure, which DFT may not use (9 atoms): 16 s on 4 vCPUs (AMD EPYC).", "r²SCAN single point, 4 runs (9 atoms): from 13 s (225 k-points, light settings) to 22 s (225 k-points, spin-polarised, light settings) on 4 vCPUs (AMD EPYC), summing to 67 s.", "r²SCAN single point (9 atoms, 720 k-points): 12 s on 16 vCPUs (AMD EPYC).", "r²SCAN relaxation (9 atoms, 288 k-points, 5 steps): 14 s on 16 vCPUs (AMD EPYC).", "r²SCAN single point with band energies (9 atoms, 360 k-points, bands at 463 k-points): 21 s on 16 vCPUs (AMD EPYC).", "r²SCAN single point with density of states (9 atoms, 196 k-points, 1,568-point k-mesh for the density of states): 13 s on 16 vCPUs (AMD EPYC).", "r²SCAN+SOC single point with density of states (9 atoms, 196 k-points, 1,568-point k-mesh for the density of states): 42 s on 16 vCPUs (AMD EPYC).", "Together these used 33 vCPU-minutes."]}}